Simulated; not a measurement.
{"formula": "Ag2InGaTe4", "space_group": "I-42m", "property": "lattice thermal conductivity", "of": {"temperature_K": 600}, "method": {"name": "the phonons' Boltzmann equation with three-phonon, four-phonon and isotope scattering, and wave-like tunnelling between branches, on forces from r²SCAN+rVV10", "program": "The DFT code, phono3py 4.13 and FourPhonon 1.3, with our own scripts for the force constants", "known_error": "In our tests near 300 K, some in PBEsol, crystals that were too anharmonic for this method or had imaginary modes came out at 0.3 to 4 times the measured value."}, "notes": ["In and Ga are ordered here on sites with like surroundings, over which a real sample may mix them at random. The conductivity is the ordered model's. Scattering by disorder is left out, so the disordered alloy's may be several times lower, above all where it mixes unlike masses.", "Wavevectors q are in the reciprocal axes of the conventional cell.", "The values leave out spin–orbit coupling.", "The remaining notes are on the crystal's structure and ground state.", "r²SCAN+rVV10 puts Cu's and Ag's filled d levels too high, so such a compound's gap is typically 0.6 to 1.1 eV too narrow, and can close.", "With spin–orbit coupling a gap in r²SCAN+rVV10 is usually too narrow, so it needn't be nearer the real one than the gap without."], "caution": "Some of these results are doubtful; see the notes after them.", "structure": {"cell": {"a": 6.249, "c": 12.999}, "sites": [["Ag", "4d", 0, 0.5, 0.25], ["In", "2a", 0, 0, 0], ["Ga", "2b", 0, 0, 0.5], ["Te", "8i", 0.2372, 0.2372, 0.3763]], "relaxed_in": "r²SCAN+rVV10", "starting_structure": "a calculated one from the Alexandria database"}, "values": {"conductivity_W_per_m_K": null}, "ground_state": {"method": "r²SCAN+rVV10", "program": "dft", "energy_above_hull_meV_per_atom": 18, "magnetic_order": "none"}, "notes_on_the_results": {"notes": ["The conductivity isn't settled, since in displacements as large as thermal motion's at 600 K the cubic forces are 32.7% of the harmonic ones, and we trust force constants of the lattice at rest only up to 30%. The fitted force constants give no imaginary phonon.", "Its phonons' widths are on average 10.9% of their frequencies, where we trust this perturbation theory only up to 8%. Without four-phonon scattering, whose calculated rates are unsure once they are so high, the mean width would be 7.0%. The solution itself came to 0.67 W/(m K), as a mean over directions. That and the figures below may be far off, and count as no values. In our tests, crystals that were too anharmonic mostly came out at 0.4 to 0.9 times their measured conductivities, but CuI at 4 times. The force constants were fitted to the forces in 140 randomly displaced supercells, without the long-range forces of Born charges, for which the crystal's gap in r²SCAN+rVV10 is too narrow.", "By direction, the solution came to 0.74 W/(m K) in the plane of a and b, and 0.53 along c.", "The heat capacity is 1.30 MJ/(m³ K). In displacements as large as classical thermal motion's, the cubic forces are 33% of the harmonic ones. The strongest bonds set that figure, which says little of a loosely held atom. Over all the modes, most of which carry little heat, the phonons' widths are on average 10.9% of their frequencies, and would be 7.0% without four-phonon scattering. Four-phonon collisions make 45% of the scattering of those that carry the heat.", "Half of the heat is carried by phonons below 25 cm⁻¹, and nine tenths below 76, in a spectrum that reaches 220 and whose widest gap runs from 170 to 187. Half is carried by free paths of over 6.2 nm, in modes that hold 1.3% of the heat capacity. Half is carried by phonons that are faster than 1.5 km/s, and half by those that live longer than 4.9 ps. These medians follow whichever modes still carry the heat, so more scattering can raise them.", "By frequency, in steps of 10 cm⁻¹ from zero, the shares of the heat are 15, 25, 16, 12, 9, 6, 4, 5, 2 and 2%, with 3% above 100. By branch, counted from the lowest at each wavevector, the first 6 carry 22, 22, 16, 5, 5 and 5%, and the other 18 together 26%.", "These are the 8 modes with the largest shares of the heat on this mesh of 1,210 wavevectors, each with its number of equivalent wavevectors, its frequency, speed and lifetime, and their joint share: branch 3 at q = (1/11, 0, 0), ×4, 15 cm⁻¹, 3.1 km/s, 25 ps, 4.3%; branch 1 at q = (1/11, 0, 0), ×4, 8 cm⁻¹, 1.7 km/s, 72 ps, 3.6%; branch 2 at q = (1/11, 0, 0), ×4, 9 cm⁻¹, 1.7 km/s, 62 ps, 3.4%; branch 3 at q = (0, 0, 1/5), ×2, 16 cm⁻¹, 3.2 km/s, 32 ps, 3.2%; branch 1 at q = (1/11, 0, 1/5), ×8, 9 cm⁻¹, 1.2 km/s, 69 ps, 3.1%; branch 2 at q = (1/11, 1/11, 0), ×4, 12 cm⁻¹, 1.8 km/s, 38 ps, 1.9%; branch 3 at q = (1/11, 0, 1/5), ×8, 23 cm⁻¹, 2.9 km/s, 6.8 ps, 1.9%; branch 2 at q = (1/11, 0, 1/5), ×8, 12 cm⁻¹, 1.6 km/s, 21 ps, 1.8%. The modes nearest Γ also stand for the longer waves that the mesh misses, so their shares, and those of the lowest frequencies, depend on the mesh. The four-phonon rates are sampled at random, so the lifetime and share of a mode that is scattered mostly that way can be far off.", "It would be 75% higher without four-phonon scattering, the same with one isotope of each element, and 1% lower by relaxation times, which treat every collision as resisting the flow. Tunnelling between modes gives 21% of it, or 0.14 W/(m K), which is left out of the shares of the heat above. Our own correction for the longest sound waves, which phono3py's mesh samples poorly, gives 10% of the conductivity. In grains of 100 nm, whose walls scatter every phonon, it is 0.57 W/(m K), or 85% as much. Of the heat in those grains, tunnelling aside, half is carried below 33 cm⁻¹ and nine tenths below 79, and the lowest three branches carry 50%. With the bulk crystal's tunnelling, the conductivity within such a grain is 0.63 W/(m K) along a, 0.63 along b and 0.43 along c. Tunnelling isn't calculated again for the mean values without four-phonon scattering, with one isotope of each element and in grains, but is held at 0.14 W/(m K).", "By the fitted force constants, the lowest optical mode at Γ is 28 cm⁻¹, moving the atoms mostly perpendicular to c, with 43% of its kinetic energy on Te, 32% on Ag and 18% on In; and the lowest mode of the waves that double the cell, at the zone-boundary point q = (0, 0, 1), is 16 cm⁻¹, with 61% of its kinetic energy on Ag and 39% on Te. Under 40 cm⁻¹ the fit can be off by tens of cm⁻¹, and can hide a weak instability.", "At 600 K its phonons are strongly damped. Heat then also shifts their frequencies, which is left out, and can change the value by a third or more.", "A separate calculation of its harmonic spectrum, by frozen waves, found no imaginary mode at its own wavevectors.", "The remaining notes are on the crystal's structure and ground state.", "Another structure of this formula, one from the Materials Project in space group I-4, lies 17 meV per atom below the crystal."]}, "run_times": {"this_property": ["Drawing of randomly displaced supercells: 1 s on 4 vCPUs (AMD EPYC).", "r²SCAN+rVV10 single point, 144 runs: from 12 s (32 atoms, 12 k-points) to 85 s (40 atoms, 60 k-points) on 16 vCPUs (AMD EPYC), summing to 67 min.", "phono3py and FourPhonon, phonon Boltzmann transport with three-phonon scattering and randomly sampled four-phonon processes, after a fit of force constants to given forces (8 atoms, 1,210 three-phonon q-points): 2.1 min on 16 vCPUs (AMD EPYC).", "Together these used 18 vCPU-hours."]}}